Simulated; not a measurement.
{"material": "amorphous Ge₃₆S₆₄", "nominal_atomic_percent": {"Ge": 36.0, "S": 64.0}, "how_its_cells_were_made": "A learned potential (a NEP) cooled 6 melts of about 100 atoms (starting temperature 1200 K) at 0.7 K/ps, under 0.3 GPa, and another, PET-MAD, annealed them. VASP, in r²SCAN+rVV10 without spin, then relaxed each glass's atoms and volume at 0 K. The melts were cooled under a load, which was chosen to bring six trial glasses near their measured densities. So fast a quench leaves more disorder than a real glass has, and the composition may really crystallise or unmix.", "cell": "Number 5 of 6. One cell's values scatter about the glass's.", "atoms_in_the_cell": {"Ge": 36, "S": 64}, "structure": {"method": "A learned potential's quench, last relaxed in r²SCAN+rVV10 by our DFT code.", "cubic_cell_side_angstrom": 14.062, "positions_angstrom": {"Ge": [[3.89, 5.53, 8.54], [1.58, 10.58, 12.83], [4.59, 12.63, 4.69], [11.22, 2.73, 9.93], [7.84, 10.31, 2.07], [2.09, 11.47, 2.57], [12.33, 4.95, 12.41], [6.78, 13.0, 1.84], [12.06, 1.93, 6.77], [8.92, 13.97, 8.25], [0.33, 0.33, 1.47], [11.2, 9.85, 6.7], [4.41, 11.2, 7.81], [13.85, 7.4, 2.42], [1.65, 11.77, 5.96], [10.08, 10.18, 10.02], [8.98, 3.31, 6.59], [7.35, 7.25, 3.56], [10.5, 13.11, 11.51], [3.66, 11.82, 11.05], [8.37, 1.79, 0.52], [7.41, 4.35, 13.54], [6.86, 11.68, 9.85], [12.62, 12.97, 6.59], [7.25, 7.62, 0.09], [1.72, 3.21, 3.44], [4.76, 6.42, 12.01], [1.4, 5.62, 10.98], [6.61, 4.92, 6.23], [12.1, 6.94, 7.67], [10.92, 7.33, 3.76], [2.74, 5.91, 5.12], [13.66, 6.13, 5.59], [13.03, 8.25, 11.43], [13.9, 3.32, 0.88], [11.2, 13.77, 0.23]], "S": [[11.45, 0.15, 8.1], [2.34, 13.6, 1.94], [10.98, 8.19, 10.53], [2.83, 10.07, 6.71], [11.84, 3.91, 0.27], [10.19, 1.15, 1.63], [8.74, 12.26, 2.66], [0.47, 11.24, 4.11], [12.44, 5.67, 3.63], [13.43, 0.68, 5.51], [9.18, 6.06, 3.17], [12.6, 3.53, 8.14], [6.01, 6.94, 1.82], [1.67, 9.92, 0.99], [2.81, 13.65, 5.58], [2.09, 12.7, 12.46], [10.62, 2.66, 5.26], [4.95, 3.97, 7.36], [7.47, 3.54, 1.57], [5.91, 6.75, 5.22], [5.65, 12.19, 11.82], [5.47, 9.82, 9.08], [5.24, 4.5, 13.04], [8.29, 10.34, 11.23], [6.04, 11.07, 1.03], [3.98, 10.82, 3.54], [12.85, 12.82, 1.42], [0.31, 7.26, 9.88], [3.41, 12.79, 9.04], [8.55, 5.4, 7.24], [1.04, 7.64, 4.62], [8.9, 9.0, 0.64], [8.57, 6.16, 13.13], [11.63, 11.78, 10.14], [8.76, 14.04, 10.6], [11.92, 8.92, 2.71], [2.59, 6.57, 12.6], [11.37, 11.63, 5.33], [5.93, 12.07, 6.35], [10.85, 4.92, 10.8], [8.58, 2.73, 12.56], [5.58, 0.07, 3.35], [10.39, 7.86, 5.9], [0.14, 3.95, 11.77], [9.35, 10.19, 7.91], [0.89, 4.21, 5.49], [9.93, 12.16, 13.46], [2.5, 4.22, 9.66], [13.62, 2.09, 2.79], [2.76, 6.9, 7.25], [13.04, 9.11, 7.6], [1.29, 4.76, 1.67], [0.72, 1.63, 13.77], [12.82, 6.96, 13.23], [5.66, 8.34, 12.77], [7.26, 3.06, 5.18], [0.25, 12.11, 7.68], [11.9, 0.59, 12.36], [2.94, 9.69, 11.31], [7.69, 9.37, 4.08], [5.33, 6.61, 9.86], [8.95, 2.32, 8.57], [13.47, 10.22, 12.35], [6.89, 0.23, 0.05]]}}, "density": {"method": "The volume that VASP's r²SCAN+rVV10 gave after the learned potential's quench.", "known_error": "It was about 4% under the measured density in 32 chalcogenide glasses and films.", "g_per_cm3": 2.79}, "thermal_conductivity": {"method": "Calculated by the harmonic theory of Allen and Feldman, in r²SCAN+rVV10 without spin, by our plane-wave PAW DFT code. That relaxed the cell's atoms again at its volume, to 0.003 eV/Å, and found its force constants by perturbation theory, at 300 eV and Γ. They were interpolated to 4×4×4 wavevectors, with the long-ranged forces of the Born charges. A mode's diffusivity sums its couplings to the others by the heat flux, and we gave that sum's delta function a Gaussian's standard deviation of 0.61 meV, which is four spacings of the lower half of the modes. The modes have Bose–Einstein statistics, and the structure is frozen at every temperature. Anharmonicity, the long free paths of sound waves, any electrons' heat and a film's interfaces are left out.", "known_error": "It usually reads low, and it failed its check on changes. For about 35 chalcogenide glasses and films at room temperature, it gave a median of about 0.75 of the measured value, and 0.6 to 1.15 for eight in ten. Most bulk selenides read about 0.7, as did Ge₂Sb₂Te₅, the best-measured film, while one laboratory's films and two Te-rich glasses mostly read high. It followed the changes among bulk Ge–Ga–Se glasses, but among like tellurides it did worse than assuming none. Other temperatures are unchecked, and many such glasses soften or crystallise below 600 K.", "at_300_k_w_per_m_k": 0.237, "along_x_y_and_z_at_300_k_w_per_m_k": [0.223, 0.229, 0.258], "by_temperature_w_per_m_k": {"100 K": 0.184, "150 K": 0.209, "200 K": 0.223, "250 K": 0.231, "300 K": 0.237, "400 K": 0.243, "500 K": 0.246, "600 K": 0.247}}, "dielectric_response": {"method": "Perturbation theory in r²SCAN+rVV10 by our DFT code, on one shifted k-point, with the ions' part from the harmonic modes at Γ. One soft mode can dominate that part in a cell.", "known_error": "These weren't checked against measurements, and defect levels in a quenched cell's gap can inflate them. In 99 chalcogenide cells the electronic constant was a median 6% above that of a method in VASP, and the static one 9%.", "electronic_dielectric_constant": 4.83, "static_dielectric_constant": 7.94, "mean_born_charges_e": {"Ge": 2.5, "S": -1.41}}, "run_times": ["r²SCAN+rVV10 relaxation, perturbation theory with a field and Allen–Feldman sums in our DFT code (100 atoms): 628 s on 16 vCPUs (AMD EPYC)."]}